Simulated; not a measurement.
{"formula": "Fe6Al5", "space_group": "C2/m", "property": "magnetic moments under pressure", "method": {"name": "r²SCAN, from cells of slightly less and more volume with the shape and atoms relaxed, at 0 K", "program": "dft", "known_error": "In our tests of r²SCAN on three strongly magnetic metals, the net moment's fall with pressure was within 12% of the measured one in two of them, but three times too small in YFe₂, and in 29 crystals whose d ln m/d ln V was 1 or more, another meta-GGA found no magnetic order in half, and typically differed by a factor of two in the rest."}, "notes": ["The remaining notes are on the crystal's structure and ground state.", "r²SCAN puts the magnetic metals Cr, Fe and Co too low in energy beside many of their compounds, so one that has been made can seem unstable, most of all where that element is among its competing phases.", "r²SCAN can give a metal moments that are too large, or that the real one lacks, and can choose the wrong order."], "values": {"log_moment_slope_with_log_volume": 0.77, "hydrostatic_bulk_modulus_GPa": 138}, "structure": {"cell": {"a": 10.096, "b": 7.855, "c": 7.561, "beta": 106.97}, "sites": [["Fe", "4e", 0.25, 0.25, 0], ["Fe", "4g", 0, 0.199, 0], ["Fe", "4i", 0.11, 0, 0.8108], ["Fe", "4i", 0.3658, 0, 0.4963], ["Fe", "8j", 0.227, 0.2742, 0.3321], ["Al", "4i", 0.1172, 0, 0.4676], ["Al", "4i", 0.1998, 0, 0.1615], ["Al", "4i", 0.3735, 0, 0.9009], ["Al", "8j", 0.0379, 0.3051, 0.7053]], "relaxed_in": "r²SCAN", "starting_structure": "a guess, made by putting other elements into another crystal's structure, and relaxing or resizing it with learned potentials"}, "ground_state": {"method": "r²SCAN", "program": "dft", "energy_above_hull_meV_per_atom": 37, "magnetic_order": "ferromagnetic"}, "notes_on_the_results": {"notes": ["With 2% less and more volume (steps of 0.02 in ln V), and the shape and atoms relaxed, in the same magnetic order, the pressure changes by +2.88 and −2.63 GPa, which is a bulk modulus of 138 GPa. Each 1% of volume changes a by 0.27%, b by 0.39% and c by 0.32%, and the angles too.", "The integral of the spin density's size, which is 1.52 μB per atom, changes by −1.55% when squeezed and by +1.54% when stretched, so d ln m/d ln V is 0.77. The net moment changes by −0.173 and +0.177 μB per formula unit."]}, "run_times": {"this_property": ["r²SCAN relaxation in a fixed cell, 9 runs (22 atoms, 384 k-points, spin-polarised): from 48 s (2 steps) to 3.1 min (5 steps) on 16 vCPUs, summing to 16 min."]}}